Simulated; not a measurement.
{"material": "amorphous In₂O₃", "defect": "Mn in place of In", "method": "These results are calculated by density functional theory, in the hybrid HSE06 unless a key names another functional. The film is modelled by 6 periodic cells, with no surface, which were chosen from 8 for a low energy and a wide gap. First the learned potential PET-MAD-S 1.6 quenched them from the melt at about 60 K/ps, with springs to keep hot anions from pairing. r²SCAN then aged each by keeping whichever of over 100 local disturbances lowered it, and r²SCAN+rVV10 relaxed it to zero stress. Plain r²SCAN then relaxed its atoms once more. Each site is a random In atom of a cell. The film only relaxes about the defect, and isn't melted or annealed with it, so an impurity that was there during growth may be bonded otherwise. Our plane-wave PAW DFT code relaxed each charge at fixed volume and spin, first in r²SCAN (500 eV) from distorted starts and from the neighbouring charges' structures, and then in HSE06 (450 eV) from the best of those, at the k-point (¼, ¼, ¼), with Γ too for the band edges. Spin–orbit coupling and zero-point motion are left out. Charged cells have Kumagai and Oba's correction, and vertical levels that of Gake et al., both in our own code, with the film's dielectric constants from perturbation theory in r²SCAN, at Γ in one to three of its cells.", "known_error": "In our tests, mostly on vacancies, H and main-group guests in oxides and nitrides, a site's thermodynamic level in HSE06 moved by 0.05 eV in VASP at the same structures (root mean square), by 0.2 in a cell four times as large, and by 0.2 with 60% more starts, which moved a mean of six sites by 0.1. Most hardly moved, and a few by 1 eV or more. Those starts moved HSE06's vertical levels by 0.4 eV, and formation energies in both HSE06 and r²SCAN by 0.2, apart from two sites in Si₃N₄. Where we compared them, HSE06's gaps of such cells lay from about 1.5 eV under measured ones (SiO₂ and AlN) to about 1 over (Nb₂O₅), so whether a level near an edge is in a real film's gap isn't settled.", "check_against_measurements": "In HSE06, eleven vertical levels in amorphous oxides were 0.9 eV from measured absorption, photoemission and detrapping energies (root mean square), which misses our bar of 0.6, though an absorption also has the attraction that these leave out. The error in a change was 1.2 eV, against 2.1 for predicting none. HSE06's thermodynamic levels in two silicate glasses failed against redox potentials in melts: under 80% of pairs were in order, and changes were worse than predicting none. A melt compensates each charge and these cells don't, and the errors follow the defect's charge, by about 1 eV for each unit.", "definitions": "A level is the Fermi level at which two relaxed charges are equal in energy, whatever barrier lies between them. A vertical level keeps the atoms of its first charge, and has no attraction between electron and hole. Each method's edges are its own highest filled and lowest empty levels of the same cell with nothing added. They can be tail states, and they and the film's own traps can lie on the miscoordinated atoms that a fast quench leaves. U is the level at which a charge gains an electron less that at which it loses one. It is given only at sites where every carrier is on or beside the defect, and the spin on the Mn changes in both steps with no bond between anions made or broken, so its mean needn't be the difference of the mean levels. A carrier counts as spread if under about half of it lies in a sphere of 15 atoms' volume. So small a cell can't hold a shallow, hydrogen-like state. A state with no unpaired electron is spin-restricted. Each method has its own state of each charge, which is the lowest that it found, except that one with a spread carrier has to be 0.7 eV lower to count, and one with a carrier trapped elsewhere 0.5 eV. Charges that weren't tried can be lower, as the film itself can trap further carriers. A bond is any contact within 0.45 Å of the covalent radii's sum that no third atom bridges at over 80°. Formation energies have the Fermi level at the method's own valence edge, and exchange atoms with δ-Mn and tetragonal In. They leave out what the glass itself gained, where undoing the defect shows a gain. If the Mn held all the change, its formal valence would be the charge plus 3. An atom's spin or share is that in its Voronoi cell.", "charges_tried": ["+2", "+1", "0", "−1"], "site": "6 of 6", "place_angstrom": [3.28, 1.84, 8.97], "bonds_of_the_In_that_was_there_in_r2scan": "O at 2.11, O at 2.12, O at 2.17, O at 2.17, O at 2.22, O at 2.33 Å", "the_host_cells_atoms_by_number_of_bonds_in_r2scan": {"In": {"4": 2, "5": 14, "6": 26}, "O": {"3": 18, "4": 45}}, "structure_before_relaxing_made_from_the_r2scan_host": {"lattice_angstrom": [[11.259, -0.035, -0.654], [-0.027, 11.028, 0.091], [-0.638, 0.089, 11.024]], "positions_angstrom": {"In1": [0.72, 10.88, 9.2], "In2": [7.15, 8.45, 10.65], "In3": [4.49, 6.58, 10.65], "In4": [0.12, 1.04, 3.7], "In5": [6.17, 4.48, 4.5], "In6": [6.63, -0.08, 4.91], "In7": [7.61, 6.42, 7.94], "In8": [10.41, 7.83, 2.29], "In9": [1.18, 4.99, 9.66], "In10": [8.27, 10.17, 2.39], "In11": [10.81, 8.02, 9.07], "In12": [3.63, 9.6, 10.62], "In13": [7.71, 7.74, 4.87], "In14": [8.23, 2.53, 2.06], "In15": [1.79, 7.67, 4.61], "In16": [1.99, 6.27, 1.59], "In17": [2.97, 4.67, 5.1], "In18": [6.49, 0.82, 10.46], "In19": [0.87, 2.53, 6.79], "In20": [9.32, 2.75, 8.66], "In21": [5.06, 8.12, 2.64], "In22": [4.71, 7.29, 5.83], "In23": [-0.7, 5.95, 6.53], "In24": [1.87, 10.05, 2.02], "In25": [1.62, 2.41, 0.79], "In26": [3.01, 10.61, 6.04], "In27": [4.08, 4.63, 8.11], "In28": [4.63, 3.55, 1.15], "In29": [5.5, 9.62, 8.06], "In30": [9.04, 2.07, 5.19], "In31": [2.17, 7.76, 7.84], "In32": [10.31, 10.77, -0.1], "In33": [6.56, 4.09, 10.12], "In34": [7.63, 5.96, 1.83], "In35": [10.71, 9.65, 5.24], "In36": [3.25, 1.99, 3.69], "In37": [8.71, 10.1, 7.73], "In38": [10.16, 5.12, -0.29], "In39": [6.27, 1.98, 7.12], "In40": [0.11, 4.35, 3.65], "In41": [5.28, 0.47, 1.94], "O42": [10.8, 5.76, 1.65], "O43": [1.98, 3.65, 8.28], "O44": [2.46, 2.71, 5.44], "O45": [6.4, 7.57, 1.16], "O46": [0.03, 9.66, 11.04], "O47": [4.36, 3.42, 9.99], "O48": [8.71, 8.06, 8.79], "O49": [2.01, 0.73, 7.52], "O50": [0.33, 6.61, 8.25], "O51": [1.97, 5.71, 3.6], "O52": [1.72, 1.25, 10.27], "O53": [8.78, 3.69, 0.42], "O54": [10.75, 9.52, 7.48], "O55": [9.86, 0.67, 8.89], "O56": [3.73, 7.26, 1.06], "O57": [8.85, 0.79, 0.81], "O58": [7.88, 0.71, 6.55], "O59": [6.47, 7.98, 6.83], "O60": [3.58, 1.78, 1.6], "O61": [7.17, 2.28, 9.05], "O62": [5.83, 5.66, 8.89], "O63": [2.01, 9.12, 9.42], "O64": [6.0, 6.63, 4.13], "O65": [10.35, 10.03, 3.13], "O66": [0.6, 0.63, 1.64], "O67": [1.29, 2.82, 2.88], "O68": [7.2, 10.22, 9.25], "O69": [0.07, 6.41, 10.91], "O70": [4.99, 0.82, 3.92], "O71": [8.54, 7.45, 2.99], "O72": [7.96, 0.91, 3.56], "O73": [4.39, 3.87, 3.46], "O74": [1.46, 9.16, 6.14], "O75": [-1.11, 3.02, 7.43], "O76": [10.92, 0.86, 5.14], "O77": [4.58, 0.19, 9.49], "O78": [11.7, 4.45, 5.03], "O79": [3.84, 8.84, 7.1], "O80": [8.66, 9.43, 5.66], "O81": [3.89, 9.91, 1.58], "O82": [-0.4, 3.61, 10.58], "O83": [6.63, 9.36, 3.66], "O84": [3.76, 8.4, 4.26], "O85": [5.19, 0.07, 6.49], "O86": [10.0, 2.68, 3.29], "O87": [10.95, 7.44, 4.43], "O88": [6.58, 10.27, 0.96], "O89": [7.65, 4.31, 3.07], "O90": [8.5, 6.41, -0.04], "O91": [9.36, 9.09, 0.81], "O92": [2.63, 6.5, 6.2], "O93": [7.21, 3.11, 5.65], "O94": [1.22, 8.18, 2.58], "O95": [2.67, 4.4, 0.62], "O96": [8.54, 6.17, 6.06], "O97": [4.43, 2.69, 7.41], "O98": [2.13, 0.1, 3.97], "O99": [5.13, 8.39, 9.74], "O100": [6.36, 2.08, 1.05], "O101": [3.0, 6.17, 9.16], "O102": [8.54, 4.75, 8.85], "O103": [4.83, 5.14, 6.11], "O104": [6.05, 4.98, 0.72], "Mn105": [3.28, 1.84, 8.97]}}, "gap_in_hse06_ev": 1.91, "gap_in_r2scan_ev": 0.88, "levels": [{"charges": "+2/+1", "above_valence_edge_in_hse06_ev": 0.63, "below_conduction_edge_in_hse06_ev": 1.28, "above_valence_edge_in_r2scan_ev": -0.03, "notes_on_hse06": ["Here the spin changes on the atoms beside the Mn, and hardly on the Mn itself."]}, {"charges": "+1/0", "above_valence_edge_in_hse06_ev": 1.79, "below_conduction_edge_in_hse06_ev": 0.12, "above_valence_edge_in_r2scan_ev": 1.58}, {"charges": "0/−1", "above_valence_edge_in_hse06_ev": 3.03, "below_conduction_edge_in_hse06_ev": -1.12, "notes_on_hse06": ["Here it lies above the conduction edge, so charge −1 is at best metastable."]}], "vertical_levels": [{"from_charge": "+2", "to_charge": "+1", "above_valence_edge_in_hse06_ev": 1.67, "below_conduction_edge_in_hse06_ev": 0.25}, {"from_charge": "+1", "to_charge": "+2", "above_valence_edge_in_hse06_ev": -0.55, "below_conduction_edge_in_hse06_ev": 2.46, "notes_on_hse06": ["Here it lies within the valence band."]}, {"from_charge": "0", "to_charge": "+1", "above_valence_edge_in_hse06_ev": 0.36, "below_conduction_edge_in_hse06_ev": 1.56}, {"from_charge": "−1", "to_charge": "0", "above_valence_edge_in_hse06_ev": 1.6, "below_conduction_edge_in_hse06_ev": 0.32}], "u_by_charge_in_hse06_ev": {"0": 1.24}, "states_in_hse06": [{"charge": "+2", "unpaired_electrons": 2, "carriers": "on or beside the defect", "lowest_of_the_charges_tried_at_fermi_levels": "below 0.63 eV", "formation_energy_in_r2scan_ev": -2.04, "correction_included_in_hse06_ev": 0.16, "bonds_of_the_added_Mn": "O at 1.86, O at 1.87, O at 1.88, O at 1.91, O at 1.94, O at 2.02 Å", "atoms_with_most_spin": [{"atom": "Mn105", "spin": 2.94}, {"atom": "O47", "spin": -0.85, "from_the_added_atom_angstrom": 1.9, "bonds": "Mn at 1.86, In at 2.30 Å"}], "other_minima": [{"uncorrected_energy_over_this_in_hse06_ev": 0.11, "unpaired_electrons": 4}], "unpaired_electrons_tried_in_either_method": [0, 2, 4], "starts": {"HSE06": 2, "r²SCAN": 18}, "largest_force_ev_per_angstrom": 0.049, "relaxed_positions_of_atoms_that_moved_over_0.15_angstrom": {"In6": [6.77, -0.19, 4.94], "In12": [3.63, 9.79, 10.51], "In26": [3.39, 10.26, 5.48], "In28": [4.64, 3.58, 1.37], "In29": [5.6, 9.44, 7.97], "In33": [6.81, 4.27, 10.05], "In34": [7.63, 5.82, 1.72], "O43": [2.04, 3.52, 8.4], "O47": [3.8, 3.16, 10.15], "O49": [2.04, 0.92, 7.8], "O53": [8.8, 3.84, 0.57], "O56": [3.77, 7.1, 1.25], "O62": [5.87, 5.56, 8.74], "O70": [4.82, 0.49, 4.02], "O71": [8.61, 7.12, 3.01], "O74": [1.57, 9.25, 6.07], "O77": [4.35, 0.52, 9.54], "O85": [5.33, -0.04, 6.5], "O89": [7.37, 4.23, 2.97], "O97": [4.41, 2.57, 7.83], "O98": [2.07, 0.05, 3.83], "O103": [4.72, 5.01, 6.11], "O104": [5.98, 4.86, 0.46], "Mn105": [3.08, 1.89, 9.0]}}, {"charge": "+1", "unpaired_electrons": 3, "carriers": "on or beside the defect", "lowest_of_the_charges_tried_at_fermi_levels": "above 0.63 eV and below 1.79 eV", "formation_energy_in_r2scan_ev": -2.07, "correction_included_in_hse06_ev": 0.01, "bonds_of_the_added_Mn": "O at 1.81, O at 1.88, O at 1.91, O at 1.93, O at 2.04, O at 2.06 Å", "atoms_with_most_spin": [{"atom": "Mn105", "spin": 2.97}], "unpaired_electrons_tried_in_either_method": [1, 3], "starts": {"HSE06": 1, "r²SCAN": 12}, "largest_force_ev_per_angstrom": 0.029, "relaxed_positions_of_atoms_that_moved_over_0.15_angstrom": {"In12": [3.77, 9.84, 10.55], "In29": [5.6, 9.48, 7.92], "In33": [6.79, 4.27, 10.1], "O43": [2.01, 3.51, 8.34], "O47": [3.99, 3.24, 9.98], "O49": [2.13, 0.81, 7.63], "O52": [1.81, 1.38, 10.15], "O56": [3.75, 7.13, 1.21], "O62": [5.88, 5.59, 8.77], "O77": [4.41, 0.56, 9.49], "O88": [6.46, 10.32, 0.81], "O89": [7.52, 4.28, 2.98], "O97": [4.35, 2.56, 7.62], "O104": [6.01, 4.93, 0.53], "Mn105": [3.19, 1.97, 8.97]}}, {"charge": "0", "unpaired_electrons": 4, "carriers": "on or beside the defect", "lowest_of_the_charges_tried_at_fermi_levels": "above 1.79 eV", "formation_energy_in_r2scan_ev": -0.49, "bonds_of_the_added_Mn": "O at 1.89, O at 1.92, O at 1.95, O at 2.04, O at 2.24, O at 2.43 Å", "atoms_with_most_spin": [{"atom": "Mn105", "spin": 3.79}], "other_minima": [{"uncorrected_energy_over_this_in_hse06_ev": 0.86, "unpaired_electrons": 2, "carriers": "some away from the defect"}], "unpaired_electrons_tried_in_either_method": [0, 2, 4], "starts": {"HSE06": 3, "r²SCAN": 13}, "largest_force_ev_per_angstrom": 0.024, "relaxed_positions_of_atoms_that_moved_over_0.15_angstrom": {"O43": [1.91, 3.78, 8.18], "O47": [4.1, 3.24, 9.95], "O52": [1.81, 1.38, 10.16], "O53": [8.75, 3.81, 0.51], "O71": [8.6, 7.2, 3.03], "O89": [7.51, 4.25, 3.03], "O97": [4.35, 2.55, 7.55], "O104": [6.02, 4.9, 0.57]}}, {"charge": "−1", "unpaired_electrons": 5, "carriers": "on or beside the defect", "correction_included_in_hse06_ev": 0.16, "bonds_of_the_added_Mn": "O at 2.10, O at 2.12, O at 2.17, O at 2.19, O at 2.25, O at 2.44 Å", "atoms_with_most_spin": [{"atom": "Mn105", "spin": 4.62}], "other_minima": [{"uncorrected_energy_over_this_in_hse06_ev": -0.19, "unpaired_electrons": 3, "carriers": "some away from the defect"}, {"uncorrected_energy_over_this_in_hse06_ev": -0.19, "unpaired_electrons": 5, "carriers": "some away from the defect"}], "unpaired_electrons_tried_in_either_method": [1, 3, 5], "starts": {"HSE06": 4, "r²SCAN": 14}, "largest_force_ev_per_angstrom": 0.005, "relaxed_positions_of_atoms_that_moved_over_0.15_angstrom": {"O71": [8.59, 7.29, 3.03], "O78": [11.55, 4.44, 5.05]}}]}